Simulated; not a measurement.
{"material": "amorphous Ga₀.₆Y₀.₄O₀.₉₁N₀.₃₉ on InGaAs₂", "family": "amorphous insulators on silicon, germanium and other cubic channels", "design": {"channel": "InGaAs2", "host": "Ga", "guest": "Y", "share": 0.4, "nitrogen": 0.3}, "what": "one periodic stack of amorphous Ga₀.₆Y₀.₄O₀.₉₁N₀.₃₉ and InGaAs₂(001), with two interfaces", "formula": "Ga66In24Y28As40N30O72", "method": "A stack is periodic, with two abrupt interfaces on InGaAs₂(001), and has no native oxide, interlayer, hydrogen or fixed charge. Both of the channel's faces end in Ga and In. The insulator has just enough extra anions to take the electrons of the faces' cut bonds. The channel is an unstrained, ordered cell of eight atoms, and not a random alloy. The insulator was melted and quenched between the faces by the learned potential PET-MAD, with every mass set to 25 u, under restraints that keep the channel whole, its back bonds free of anions, the anions apart and the film unpolarised. Then r²SCAN relaxed it for up to about eight steps at one k-point, with the channel's inner planes held, and lined up the two sides by the potentials at their atoms. The insulator's edges are medians over 6 cells of the glass alone, which PET-MAD quenched and r²SCAN relaxed. They are from PBE0 with 1/ε∞ of exact exchange, in one snapshot of PET-MAD's zero-point and 300 K vibrations. The channel's edges are HSE06's at r²SCAN's lattice, with the valence edge raised as spin–orbit coupling raises r²SCAN's. The code is our DFT code, but for the channel's lattice and spin–orbit shift and the glass's ε∞, which are VASP's.", "check_against_measurements": {"summary": "This method failed its check, against internal photoemission from one group on 12 channels and photoemission from seven groups on silicon. Between channels, a change in the insulator's conduction edge over the channel's valence edge was 0.68 eV off (root mean square), where 0.5 was allowed and predicting no change gives 0.70. A change of insulator was 0.69 eV off for electrons, against 0.64, and 0.87 for holes, against 0.92. Without silica, both were about twice as far off as predicting no change. Against internal photoemission, the conduction edges of insulators other than silica lay 0.5 eV too low on silicon, on average, and 0.5 eV too high on germanium. Barriers for holes were 0.7 eV too high on average, and Al₂O₃'s and HfO₂'s on silicon 0.9 to 2.3 eV too high. Nine of the alloy channels weren't compared, SiGe among them. The channel's gap, which the barrier for electrons subtracts, is unchecked, as are the density, the permittivity and the bonds.", "properties": {}}, "caveats": ["The potential feels no long-range field, and it sets where the ions near the interface end up, and so the interface's dipole. Melting eight pairs again in r²SCAN moved their mean barriers by up to 0.7 eV, and the standard errors leave that out.", "A stack has a gap if r²SCAN gives it over 0.3 eV at its one k-point. The others are averaged in, and the mean is unsound if they are the majority.", "By our own rule, a cell is partly crystallised if its cations' strongest Bragg peak is over half a perfect crystal's. Glassy ones have 0.15 to 0.4 of it, and some lie between.", "The hybrid's gaps of these glasses can miss those of real films by about 2 eV either way. Silica's is 9.9 eV against a measured 8.9 (Afanas'ev and Stesmans, 2000)."], "this_stack": {"electron_barrier_ev": 1.752, "hole_barrier_ev": 1.545, "r2scan_gap_at_one_k_point_ev": 1.472}, "mean_of_all_stacks": {"electron_barrier_ev": 1.586, "hole_barrier_ev": 1.712, "percent_with_a_gap": 90.0}, "partly_crystallised": false, "strongest_bragg_peak_of_the_cations": 0.232, "mean_atom_of_the_channel_faces": {"bonds_to_insulator_anions": 2.0, "bonds_to_insulator_cations": 0.25, "bonds_along_the_face": 0.0, "share_with_under_four_bonds": 0.062}, "largest_force_left_ev_angstrom": 0.094, "quench_ps": 13.8, "structure_from_learned_potential": {"lattice_angstrom": [[11.782, 0.0, 0.0], [0.0, 11.782, 0.0], [0.0, 0.0, 34.55]], "sites_fractional": [["Ga", 0.9688, 0.0149, 0.4298], ["In", 0.3275, 0.303, 0.4258], ["Ga", 0.016, 0.4882, 0.428], ["In", 0.2709, 0.7968, 0.429], ["Ga", 0.4804, 0.9766, 0.4181], ["In", 0.7484, 0.3161, 0.4344], ["Ga", 0.5119, 0.5311, 0.4205], ["In", 0.7598, 0.7513, 0.4241], ["As", 0.1342, 0.3671, 0.3881], ["As", 0.3997, 0.1361, 0.3814], ["As", 0.1096, 0.8936, 0.3881], ["As", 0.3726, 0.6413, 0.3841], ["As", 0.6172, 0.3928, 0.3809], ["As", 0.869, 0.1537, 0.3882], ["As", 0.6237, 0.8746, 0.3813], ["As", 0.8999, 0.624, 0.385], ["Ga", 0.0003, 0.2501, 0.3428], ["In", 0.2508, 0.0052, 0.3419], ["Ga", 0.0069, 0.7573, 0.3426], ["In", 0.2489, 0.5032, 0.3415], ["Ga", 0.5109, 0.2551, 0.3386], ["In", 0.7578, 0.0126, 0.3421], ["Ga", 0.4998, 0.7514, 0.3405], ["In", 0.7606, 0.5104, 0.34], ["As", 0.1151, 0.125, 0.2984], ["As", 0.385, 0.375, 0.2984], ["As", 0.1151, 0.625, 0.2984], ["As", 0.385, 0.875, 0.2984], ["As", 0.6151, 0.125, 0.2984], ["As", 0.885, 0.375, 0.2984], ["As", 0.6151, 0.625, 0.2984], ["As", 0.885, 0.875, 0.2984], ["Ga", 0.0, 0.0, 0.2558], ["In", 0.25, 0.25, 0.2558], ["Ga", 0.0, 0.5, 0.2558], ["In", 0.25, 0.75, 0.2558], ["Ga", 0.5, 0.0, 0.2558], ["In", 0.75, 0.25, 0.2558], ["Ga", 0.5, 0.5, 0.2558], ["In", 0.75, 0.75, 0.2558], ["As", 0.1151, 0.375, 0.2131], ["As", 0.385, 0.125, 0.2131], ["As", 0.1151, 0.875, 0.2131], ["As", 0.385, 0.625, 0.2131], ["As", 0.6151, 0.375, 0.2131], ["As", 0.885, 0.125, 0.2131], ["As", 0.6151, 0.875, 0.2131], ["As", 0.885, 0.625, 0.2131], ["Ga", 0.0, 0.25, 0.1705], ["In", 0.25, 0.0, 0.1705], ["Ga", 0.0, 0.75, 0.1705], ["In", 0.25, 0.5, 0.1705], ["Ga", 0.5, 0.25, 0.1705], ["In", 0.75, 0.0, 0.1705], ["Ga", 0.5, 0.75, 0.1705], ["In", 0.75, 0.5, 0.1705], ["As", 0.1151, 0.125, 0.1279], ["As", 0.385, 0.375, 0.1279], ["As", 0.1151, 0.625, 0.1279], ["As", 0.385, 0.875, 0.1279], ["As", 0.6151, 0.125, 0.1279], ["As", 0.885, 0.375, 0.1279], ["As", 0.6151, 0.625, 0.1279], ["As", 0.885, 0.875, 0.1279], ["Ga", 0.9986, 0.0002, 0.0849], ["In", 0.2422, 0.2597, 0.0863], ["Ga", 0.0005, 0.5026, 0.0864], ["In", 0.2458, 0.7551, 0.0829], ["Ga", 0.5022, 0.9944, 0.0834], ["In", 0.7468, 0.2494, 0.0856], ["Ga", 0.4941, 0.5105, 0.0864], ["In", 0.7409, 0.7575, 0.0827], ["As", 0.1223, 0.3946, 0.0417], ["As", 0.3773, 0.1271, 0.0463], ["As", 0.1115, 0.8833, 0.0373], ["As", 0.3843, 0.6299, 0.0411], ["As", 0.6071, 0.3819, 0.0451], ["As", 0.8845, 0.1276, 0.0431], ["As", 0.617, 0.8836, 0.0325], ["As", 0.8792, 0.6204, 0.0451], ["Ga", 0.0024, 0.2643, 0.0051], ["In", 0.2179, 0.0572, 0.0004], ["Ga", 0.9762, 0.7545, 0.0015], ["In", 0.2681, 0.5016, 0.9929], ["Ga", 0.4663, 0.2764, 0.0085], ["In", 0.78, 0.0019, 0.9909], ["Ga", 0.4974, 0.7432, 0.9932], ["In", 0.7718, 0.4636, 0.0044], ["Ga", 0.8623, 0.0621, 0.6528], ["O", 0.7045, 0.3138, 0.9118], ["N", 0.2922, 0.1821, 0.4673], ["Y", 0.2285, 0.3702, 0.7108], ["N", 0.3247, 0.1215, 0.778], ["Ga", 0.1469, 0.6507, 0.8209], ["Ga", 0.4278, 0.5122, 0.8577], ["Ga", 0.631, 0.1782, 0.9279], ["Ga", 0.8664, 0.0609, 0.5687], ["O", 0.6354, 0.2514, 0.5701], ["Ga", 0.4404, 0.8518, 0.5997], ["O", 0.833, 0.7179, 0.5865], ["O", 0.5834, 0.1032, 0.8175], ["N", 0.4771, 0.4435, 0.8122], ["Ga", 0.6435, 0.6677, 0.6941], ["Y", 0.639, 0.5455, 0.7976], ["Ga", 0.2259, 0.702, 0.62], ["O", 0.2024, 0.3486, 0.6488], ["O", 0.0031, 0.9981, 0.7596], ["N", 0.9182, 0.2005, 0.6702], ["N", 0.4541, 0.659, 0.8766], ["O", 0.3501, 0.9897, 0.6958], ["O", 0.9706, 0.9541, 0.6642], ["O", 0.8159, 0.7288, 0.89], ["Ga", 0.6105, 0.8216, 0.7632], ["Y", 0.6619, 0.4277, 0.551], ["Ga", 0.6073, 0.4648, 0.6392], ["N", 0.7726, 0.0571, 0.6093], ["O", 0.1922, 0.9616, 0.8791], ["Y", 0.0583, 0.2652, 0.6233], ["O", 0.0552, 0.5867, 0.4676], ["Ga", 0.5403, 0.9727, 0.5433], ["Y", 0.8535, 0.9854, 0.7962], ["Y", 0.8277, 0.9081, 0.5035], ["Ga", 0.4679, 0.6094, 0.5762], ["O", 0.8617, 0.9038, 0.4428], ["N", 0.4656, 0.8922, 0.8603], ["N", 0.1742, 0.7603, 0.7818], ["Ga", 0.8216, 0.3264, 0.6619], ["O", 0.8113, 0.1546, 0.7613], ["Y", 0.1082, 0.1033, 0.914], ["N", 0.0282, 0.4977, 0.9038], ["O", 0.9736, 0.1856, 0.5645], ["Y", 0.8895, 0.5796, 0.4958], ["N", 0.3495, 0.3231, 0.5408], ["O", 0.4365, 0.4247, 0.4532], ["O", 0.0896, 0.3046, 0.4997], ["O", 0.4077, 0.8115, 0.9531], ["N", 0.0099, 0.0927, 0.4763], ["Y", 0.9726, 0.4264, 0.7813], ["O", 0.8954, 0.4166, 0.4558], ["Ga", 0.564, 0.0139, 0.8603], ["N", 0.7249, 0.9253, 0.7495], ["Ga", 0.001, 0.4811, 0.6942], ["Ga", 0.139, 0.1747, 0.471], ["Ga", 0.1244, 0.6284, 0.9181], ["Y", 0.3721, 0.2624, 0.9233], ["Y", 0.6198, 0.1451, 0.622], ["N", 0.9705, 0.2433, 0.8964], ["O", 0.999, 0.6623, 0.5405], ["Y", 0.6188, 0.489, 0.9174], ["Ga", 0.9041, 0.798, 0.9272], ["N", 0.9353, 0.4346, 0.647], ["Ga", 0.3138, 0.1248, 0.7236], ["N", 0.7552, 0.7528, 0.6659], ["Ga", 0.3966, 0.6614, 0.9271], ["N", 0.2107, 0.2617, 0.8827], ["O", 0.6616, 0.3923, 0.7615], ["Y", 0.6271, 0.7568, 0.8697], ["O", 0.1228, 0.7226, 0.8715], ["Y", 0.9718, 0.7772, 0.6753], ["O", 0.5724, 0.1659, 0.7459], ["O", 0.9387, 0.7728, 0.7411], ["Ga", 0.3318, 0.9139, 0.5021], ["O", 0.1309, 0.5629, 0.7107], ["Ga", 0.3472, 0.4764, 0.7837], ["O", 0.8939, 0.5262, 0.7303], ["Ga", 0.0903, 0.3566, 0.8944], ["O", 0.8529, 0.4535, 0.5423], ["Ga", 0.9378, 0.5152, 0.9489], ["Y", 0.2954, 0.4416, 0.6067], ["O", 0.3476, 0.3452, 0.9811], ["O", 0.5309, 0.2301, 0.9634], ["O", 0.788, 0.096, 0.5214], ["O", 0.2229, 0.8041, 0.4903], ["O", 0.0859, 0.159, 0.976], ["O", 0.2993, 0.6273, 0.5747], ["Y", 0.2189, 0.2337, 0.815], ["Ga", 0.8473, 0.2653, 0.9316], ["O", 0.7132, 0.5392, 0.6064], ["O", 0.4694, 0.911, 0.7688], ["O", 0.2828, 0.0849, 0.943], ["O", 0.69, 0.6749, 0.7458], ["Y", 0.5729, 0.7294, 0.4976], ["Ga", 0.4722, 0.0751, 0.7806], ["N", 0.3583, 0.7153, 0.7263], ["O", 0.1238, 0.4174, 0.5754], ["N", 0.9608, 0.9293, 0.5536], ["Ga", 0.8267, 0.0199, 0.8918], ["O", 0.2982, 0.8459, 0.6221], ["O", 0.2586, 0.499, 0.502], ["Y", 0.9069, 0.268, 0.5095], ["N", 0.904, 0.36, 0.9744], ["Y", 0.178, 0.978, 0.6628], ["Y", 0.1711, 0.6485, 0.5176], ["Ga", 0.4025, 0.5989, 0.6928], ["Ga", 0.408, 0.8622, 0.7182], ["O", 0.8601, 0.8465, 0.9776], ["O", 0.0398, 0.3501, 0.7258], ["N", 0.5442, 0.7306, 0.6004], ["Ga", 0.9761, 0.7877, 0.5782], ["O", 0.3806, 0.255, 0.7035], ["N", 0.416, 0.8874, 0.4558], ["N", 0.6614, 0.3209, 0.6593], ["O", 0.7054, 0.0419, 0.6812], ["Ga", 0.0641, 0.8742, 0.8673], ["O", 0.5117, 0.1115, 0.8998], ["Ga", 0.1963, 0.374, 0.5291], ["N", 0.2614, 0.589, 0.9404], ["Ga", 0.6989, 0.7095, 0.6135], ["Ga", 0.3638, 0.1787, 0.5162], ["O", 0.5146, 0.1079, 0.5161], ["N", 0.9999, 0.6782, 0.9526], ["Y", 0.875, 0.5735, 0.861], ["O", 0.4306, 0.8528, 0.5398], ["Ga", 0.1981, 0.7035, 0.7292], ["O", 0.0323, 0.2385, 0.8029], ["Ga", 0.6963, 0.0796, 0.7338], ["O", 0.1405, 0.0931, 0.6131], ["O", 0.2834, 0.04, 0.5302], ["O", 0.8257, 0.595, 0.8019], ["N", 0.9628, 0.9389, 0.9052], ["O", 0.6803, 0.5586, 0.8625], ["Y", 0.3893, 0.7738, 0.8171], ["N", 0.5536, 0.5448, 0.6833], ["O", 0.5126, 0.9961, 0.5958], ["O", 0.1398, 0.8198, 0.6973], ["O", 0.1653, 0.1344, 0.7036], ["Ga", 0.0502, 0.8531, 0.7719], ["O", 0.602, 0.6377, 0.444], ["O", 0.5342, 0.6264, 0.9572], ["Ga", 0.8482, 0.6566, 0.7544], ["Y", 0.9985, 0.1647, 0.7302], ["O", 0.6504, 0.8936, 0.5192], ["N", 0.5206, 0.5571, 0.5264], ["Y", 0.3591, 0.9417, 0.91], ["O", 0.3038, 0.5884, 0.6497], ["N", 0.7089, 0.3114, 0.4936], ["O", 0.4553, 0.4108, 0.8988], ["O", 0.5613, 0.8176, 0.7051], ["O", 0.9798, 0.8682, 0.8221], ["O", 0.8398, 0.357, 0.8239], ["O", 0.5762, 0.7334, 0.8069], ["O", 0.0382, 0.5428, 0.8221], ["O", 0.7715, 0.7238, 0.487], ["Ga", 0.6534, 0.1873, 0.5204], ["Ga", 0.9268, 0.2376, 0.8441], ["Y", 0.1085, 0.0504, 0.5541], ["O", 0.8331, 0.1102, 0.8443], ["Y", 0.927, 0.5467, 0.5934], ["Y", 0.5386, 0.3494, 0.7163], ["O", 0.3788, 0.475, 0.7293], ["O", 0.703, 0.9396, 0.8707], ["O", 0.2959, 0.5919, 0.8193], ["O", 0.223, 0.381, 0.7792], ["Ga", 0.4104, 0.4502, 0.507], ["N", 0.7736, 0.1048, 0.9375], ["Ga", 0.7071, 0.8855, 0.6931], ["N", 0.063, 0.7126, 0.6183], ["O", 0.4891, 0.4641, 0.6022], ["O", 0.7799, 0.5346, 0.9472], ["Y", 0.6916, 0.2547, 0.7995]]}, "structure_after_r2scan": {"lattice_angstrom": [[11.782, 0.0, 0.0], [0.0, 11.782, 0.0], [0.0, 0.0, 34.55]], "sites_fractional": [["Ga", 0.9638, 0.9979, 0.4302], ["In", 0.3167, 0.2915, 0.4268], ["Ga", 0.007, 0.4798, 0.4268], ["In", 0.2677, 0.7858, 0.428], ["Ga", 0.4745, 0.9705, 0.4187], ["In", 0.7475, 0.3015, 0.435], ["Ga", 0.5063, 0.5186, 0.4212], ["In", 0.7511, 0.7354, 0.4249], ["As", 0.1297, 0.3611, 0.3875], ["As", 0.3981, 0.132, 0.3814], ["As", 0.1066, 0.885, 0.3877], ["As", 0.3718, 0.6334, 0.3838], ["As", 0.6159, 0.384, 0.3817], ["As", 0.8695, 0.1446, 0.3889], ["As", 0.6197, 0.8677, 0.3824], ["As", 0.8968, 0.6192, 0.3843], ["Ga", 0.9976, 0.2463, 0.3431], ["In", 0.2479, 0.0021, 0.3427], ["Ga", 0.0037, 0.7533, 0.3423], ["In", 0.2452, 0.4985, 0.3417], ["Ga", 0.5082, 0.2525, 0.3387], ["In", 0.7532, 0.0073, 0.343], ["Ga", 0.4972, 0.7481, 0.3407], ["In", 0.7563, 0.5055, 0.3406], ["As", 0.1151, 0.125, 0.2984], ["As", 0.385, 0.375, 0.2984], ["As", 0.1151, 0.625, 0.2984], ["As", 0.385, 0.875, 0.2984], ["As", 0.6151, 0.125, 0.2984], ["As", 0.885, 0.375, 0.2984], ["As", 0.6151, 0.625, 0.2984], ["As", 0.885, 0.875, 0.2984], ["Ga", 0.0, 0.0, 0.2558], ["In", 0.25, 0.25, 0.2558], ["Ga", 0.0, 0.5, 0.2558], ["In", 0.25, 0.75, 0.2558], ["Ga", 0.5, 0.0, 0.2558], ["In", 0.75, 0.25, 0.2558], ["Ga", 0.5, 0.5, 0.2558], ["In", 0.75, 0.75, 0.2558], ["As", 0.1151, 0.375, 0.2131], ["As", 0.385, 0.125, 0.2131], ["As", 0.1151, 0.875, 0.2131], ["As", 0.385, 0.625, 0.2131], ["As", 0.6151, 0.375, 0.2131], ["As", 0.885, 0.125, 0.2131], ["As", 0.6151, 0.875, 0.2131], ["As", 0.885, 0.625, 0.2131], ["Ga", 0.0, 0.25, 0.1705], ["In", 0.25, 0.0, 0.1705], ["Ga", 0.0, 0.75, 0.1705], ["In", 0.25, 0.5, 0.1705], ["Ga", 0.5, 0.25, 0.1705], ["In", 0.75, 0.0, 0.1705], ["Ga", 0.5, 0.75, 0.1705], ["In", 0.75, 0.5, 0.1705], ["As", 0.1151, 0.125, 0.1279], ["As", 0.385, 0.375, 0.1279], ["As", 0.1151, 0.625, 0.1279], ["As", 0.385, 0.875, 0.1279], ["As", 0.6151, 0.125, 0.1279], ["As", 0.885, 0.375, 0.1279], ["As", 0.6151, 0.625, 0.1279], ["As", 0.885, 0.875, 0.1279], ["Ga", 0.0013, 0.9955, 0.0845], ["In", 0.2452, 0.2559, 0.0865], ["Ga", 0.0032, 0.4987, 0.0863], ["In", 0.248, 0.7521, 0.0828], ["Ga", 0.505, 0.9902, 0.0835], ["In", 0.7497, 0.2456, 0.0855], ["Ga", 0.497, 0.5063, 0.0861], ["In", 0.7425, 0.7546, 0.0825], ["As", 0.1221, 0.3862, 0.0416], ["As", 0.3775, 0.1189, 0.0478], ["As", 0.1103, 0.8734, 0.0369], ["As", 0.383, 0.6212, 0.0415], ["As", 0.6076, 0.3744, 0.0445], ["As", 0.8833, 0.1176, 0.0431], ["As", 0.615, 0.8745, 0.0322], ["As", 0.8771, 0.6109, 0.0458], ["Ga", 0.0035, 0.2511, 0.0058], ["In", 0.2212, 0.0448, 0.0017], ["Ga", 0.9763, 0.7377, 0.0013], ["In", 0.2702, 0.4885, 0.993], ["Ga", 0.469, 0.2623, 0.0089], ["In", 0.782, 0.9843, 0.9914], ["Ga", 0.4968, 0.7272, 0.9928], ["In", 0.7749, 0.4511, 0.0044], ["Ga", 0.8573, 0.032, 0.6529], ["O", 0.702, 0.2927, 0.9155], ["N", 0.2875, 0.1632, 0.4665], ["Y", 0.2256, 0.3335, 0.7106], ["N", 0.3285, 0.0963, 0.7788], ["Ga", 0.1408, 0.634, 0.8218], ["Ga", 0.4274, 0.4883, 0.8584], ["Ga", 0.6291, 0.1546, 0.9291], ["Ga", 0.8633, 0.0327, 0.5692], ["O", 0.6336, 0.2229, 0.5703], ["Ga", 0.4386, 0.8246, 0.5987], ["O", 0.8299, 0.6855, 0.5853], ["O", 0.589, 0.0778, 0.8169], ["N", 0.4703, 0.4249, 0.8116], ["Ga", 0.6421, 0.6346, 0.6944], ["Y", 0.636, 0.516, 0.7975], ["Ga", 0.2218, 0.6733, 0.6207], ["O", 0.2022, 0.3176, 0.6489], ["O", 0.9957, 0.9686, 0.7592], ["N", 0.9141, 0.1735, 0.6682], ["N", 0.4559, 0.6361, 0.8763], ["O", 0.3471, 0.9561, 0.6969], ["O", 0.9693, 0.9293, 0.6668], ["O", 0.8119, 0.7019, 0.8924], ["Ga", 0.6095, 0.7878, 0.7631], ["Y", 0.6579, 0.4004, 0.5523], ["Ga", 0.6023, 0.4346, 0.6401], ["N", 0.7682, 0.0249, 0.6092], ["O", 0.1947, 0.9445, 0.8801], ["Y", 0.058, 0.2332, 0.6237], ["O", 0.0489, 0.5722, 0.4676], ["Ga", 0.5369, 0.9505, 0.5431], ["Y", 0.8495, 0.9568, 0.7983], ["Y", 0.8257, 0.8865, 0.503], ["Ga", 0.4637, 0.5811, 0.5769], ["O", 0.8554, 0.8875, 0.4419], ["N", 0.4693, 0.867, 0.8601], ["N", 0.1748, 0.7398, 0.7821], ["Ga", 0.8171, 0.3004, 0.6631], ["O", 0.8124, 0.1227, 0.7606], ["Y", 0.1084, 0.082, 0.9162], ["N", 0.0301, 0.4779, 0.9034], ["O", 0.9708, 0.1578, 0.5655], ["Y", 0.8861, 0.5574, 0.4981], ["N", 0.3444, 0.3009, 0.5407], ["O", 0.4305, 0.4104, 0.4529], ["O", 0.0841, 0.2832, 0.4997], ["O", 0.4086, 0.7943, 0.9525], ["N", 0.0057, 0.0701, 0.4774], ["Y", 0.01, 0.3885, 0.7842], ["O", 0.8888, 0.4055, 0.4546], ["Ga", 0.5687, 0.9877, 0.8597], ["N", 0.7239, 0.8924, 0.7501], ["Ga", 0.9921, 0.453, 0.6999], ["Ga", 0.1349, 0.1521, 0.472], ["Ga", 0.1251, 0.6088, 0.9182], ["Y", 0.3719, 0.2424, 0.925], ["Y", 0.6173, 0.1165, 0.6223], ["N", 0.9703, 0.2225, 0.8989], ["O", 0.0005, 0.6337, 0.5416], ["Y", 0.6176, 0.4678, 0.9189], ["Ga", 0.9027, 0.7758, 0.9273], ["N", 0.9266, 0.4167, 0.652], ["Ga", 0.3131, 0.0914, 0.7245], ["N", 0.7534, 0.7211, 0.6657], ["Ga", 0.3988, 0.6441, 0.9267], ["N", 0.2113, 0.2388, 0.885], ["O", 0.6565, 0.3595, 0.7628], ["Y", 0.6328, 0.7287, 0.8661], ["O", 0.125, 0.7047, 0.8724], ["Y", 0.9681, 0.7502, 0.6763], ["O", 0.5722, 0.1339, 0.7447], ["O", 0.9421, 0.7387, 0.7415], ["Ga", 0.3285, 0.8946, 0.5014], ["O", 0.1263, 0.5293, 0.7157], ["Ga", 0.3382, 0.4532, 0.7844], ["O", 0.8978, 0.4898, 0.742], ["Ga", 0.0911, 0.3347, 0.8967], ["O", 0.8507, 0.4259, 0.5437], ["Ga", 0.9383, 0.4962, 0.9482], ["Y", 0.2913, 0.4139, 0.6069], ["O", 0.3519, 0.3328, 0.9815], ["O", 0.5269, 0.1989, 0.9651], ["O", 0.7861, 0.0722, 0.5219], ["O", 0.2201, 0.7842, 0.4892], ["O", 0.0894, 0.1462, 0.9775], ["O", 0.2958, 0.599, 0.5751], ["Y", 0.2254, 0.2029, 0.8183], ["Ga", 0.8461, 0.2437, 0.9335], ["O", 0.7078, 0.5093, 0.6071], ["O", 0.4694, 0.8828, 0.7688], ["O", 0.2844, 0.0647, 0.9446], ["O", 0.6921, 0.6394, 0.7452], ["Y", 0.573, 0.706, 0.5007], ["Ga", 0.4757, 0.0459, 0.7806], ["N", 0.3552, 0.6828, 0.7275], ["O", 0.1177, 0.3866, 0.5769], ["N", 0.9578, 0.9013, 0.554], ["Ga", 0.8269, 0.9973, 0.8922], ["O", 0.2959, 0.8173, 0.6212], ["O", 0.2524, 0.4755, 0.5019], ["Y", 0.9036, 0.2434, 0.511], ["N", 0.904, 0.3437, 0.975], ["Y", 0.1791, 0.946, 0.6629], ["Y", 0.1678, 0.6277, 0.516], ["Ga", 0.3974, 0.5663, 0.6939], ["Ga", 0.4066, 0.8292, 0.7196], ["O", 0.8601, 0.8286, 0.9778], ["O", 0.0387, 0.3131, 0.7256], ["N", 0.5443, 0.7049, 0.5979], ["Ga", 0.9714, 0.7585, 0.5784], ["O", 0.3786, 0.2217, 0.7036], ["N", 0.4089, 0.8774, 0.4545], ["N", 0.6572, 0.2902, 0.6596], ["O", 0.707, 0.0091, 0.6818], ["Ga", 0.0667, 0.8559, 0.8685], ["O", 0.5135, 0.0851, 0.8996], ["Ga", 0.1904, 0.3516, 0.5296], ["N", 0.2635, 0.5708, 0.9398], ["Ga", 0.6974, 0.6792, 0.6136], ["Ga", 0.36, 0.1572, 0.5155], ["O", 0.5107, 0.0853, 0.5155], ["N", 0.0012, 0.6585, 0.9531], ["Y", 0.8695, 0.5486, 0.8603], ["O", 0.4275, 0.8305, 0.5387], ["Ga", 0.1946, 0.6742, 0.7304], ["O", 0.0418, 0.2055, 0.808], ["Ga", 0.6955, 0.0462, 0.7344], ["O", 0.1373, 0.0631, 0.6135], ["O", 0.2783, 0.0195, 0.5296], ["O", 0.8004, 0.6239, 0.8096], ["N", 0.9631, 0.918, 0.9059], ["O", 0.6761, 0.524, 0.8626], ["Y", 0.3863, 0.7465, 0.8185], ["N", 0.5487, 0.5131, 0.6842], ["O", 0.5083, 0.9707, 0.5955], ["O", 0.1394, 0.7869, 0.6963], ["O", 0.1652, 0.1035, 0.7037], ["Ga", 0.0473, 0.827, 0.7726], ["O", 0.5951, 0.6268, 0.4446], ["O", 0.5326, 0.6071, 0.9583], ["Ga", 0.8498, 0.6285, 0.76], ["Y", 0.9939, 0.1285, 0.7272], ["O", 0.6479, 0.8729, 0.5189], ["N", 0.5181, 0.5312, 0.527], ["Y", 0.3649, 0.9261, 0.91], ["O", 0.2979, 0.5588, 0.6507], ["N", 0.7075, 0.2876, 0.494], ["O", 0.4568, 0.3862, 0.8991], ["O", 0.5597, 0.784, 0.7056], ["O", 0.9823, 0.8481, 0.8234], ["O", 0.8509, 0.3368, 0.8232], ["O", 0.5655, 0.7001, 0.8051], ["O", 0.0224, 0.5359, 0.8198], ["O", 0.7701, 0.7023, 0.4875], ["Ga", 0.651, 0.1625, 0.52], ["Ga", 0.9296, 0.215, 0.8465], ["Y", 0.1046, 0.0232, 0.5545], ["O", 0.8323, 0.091, 0.8447], ["Y", 0.9279, 0.5167, 0.5954], ["Y", 0.5347, 0.3172, 0.7176], ["O", 0.3705, 0.4416, 0.7299], ["O", 0.7101, 0.9136, 0.8674], ["O", 0.2853, 0.5665, 0.8206], ["O", 0.2116, 0.3549, 0.7822], ["Ga", 0.4054, 0.4288, 0.5073], ["N", 0.7732, 0.0825, 0.9377], ["Ga", 0.7059, 0.8521, 0.6939], ["N", 0.059, 0.6862, 0.6189], ["O", 0.4842, 0.4353, 0.6028], ["O", 0.7799, 0.516, 0.947], ["Y", 0.7032, 0.2257, 0.7997]]}, "definitions": "The barrier for holes is the channel's valence edge less the insulator's, and that for electrons is the insulator's conduction edge less the channel's. By our own rule, the glass's valence edge passes over one filled level for every 20 anions, which in oxides usually puts it 0.2 to 0.7 eV under the highest, and with nitrogen can put it further. Its conduction edge passes over up to as many empty levels that are spread over fewer than ten atoms.", "run_times": ["r²SCAN and HSE06 on the channel's crystal in our DFT code (8 atoms): 279 s on 16 vCPUs (AMD EPYC).", "melt, quench and vibrations of the glass with PET-MAD, 6 runs (115 atoms): 2,278 to 2,410 s each on 4 vCPUs (AMD EPYC).", "r²SCAN relaxation of the glass in our DFT code, 6 runs (115 atoms): 124 to 442 s each on 16 vCPUs (AMD EPYC, Intel Xeon).", "levels of the glass in our DFT code, once with HSE06 and twice with dielectric-dependent PBE0, 6 runs (115 atoms): 286 to 561 s each on 16 vCPUs (AMD EPYC, Intel Xeon).", "melt and quench of the insulator on the channel with PET-MAD, 10 runs (260 atoms): 672 to 1,534 s each on 16 vCPUs (AMD EPYC, Intel Xeon).", "r²SCAN relaxation of the stack in our DFT code, 10 runs (260 atoms): 292 to 2,366 s each on 16 vCPUs (AMD EPYC, Intel Xeon)."]}